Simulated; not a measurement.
{"formula": "FeNi12Si3", "space_group": "P4/mmm", "property": "plasma frequency and Fermi velocity", "method": {"name": "r²SCAN", "program": "The DFT code and BoltzTraP2 26.3.1", "known_error": "In our tests on 28 metals, its plasma frequencies missed the measured ones by 13% in the median and were mostly too high, most of all in the magnets Fe and FeSn, at 1.7 and 2.6 times the measured."}, "notes": ["BoltzTraP2 interpolated the bands from 128 irreducible k-points. The sums over the Fermi surface are at 300 K, without spin–orbit coupling. The plasma frequency is Drude's, unscreened. All electrons are taken to have one mean free path λ, which isn't calculated. Correlations that make electrons heavier are left out.", "These are the figures of the magnetic order that is given, and can change much with that order.", "The remaining notes are on the crystal's structure and ground state.", "r²SCAN puts the magnetic metals Cr, Fe and Co too low in energy beside many of their compounds, so one that has been made can seem unstable, most of all where that element is among its competing phases.", "r²SCAN can give a metal moments that are too large, or that the real one lacks, and can choose the wrong order."], "caution": "The crystal's structure or ground state is in some doubt; see the notes after the results.", "values": {"plasma_frequency_eV": 2.21, "rms_fermi_velocity_1e5_m_per_s": 1.92, "resistivity_times_mean_free_path_1e-16_ohm_m2": 25.5, "lowest_plasma_frequency_eV": 1.57, "highest_plasma_frequency_eV": 2.47, "resistivity_times_mean_free_path_along_best_axis_1e-16_ohm_m2": 21.7, "resistivity_times_mean_free_path_along_worst_axis_1e-16_ohm_m2": 39.0, "spin_polarisation_of_current_percent": 56}, "structure": {"cell": {"a": 3.482, "c": 13.887}, "sites": [["Fe", "1a", 0, 0, 0], ["Ni", "1c", 0.5, 0.5, 0], ["Ni", "1d", 0.5, 0.5, 0.5], ["Ni", "2h", 0.5, 0.5, 0.2522], ["Ni", "4i", 0, 0.5, 0.1273], ["Ni", "4i", 0, 0.5, 0.3757], ["Si", "1b", 0, 0, 0.5], ["Si", "2g", 0, 0, 0.2515]], "relaxed_in": "r²SCAN", "starting_structure": "a calculated one from the Alexandria database"}, "ground_state": {"method": "r²SCAN", "program": "dft", "energy_above_hull_meV_per_atom": 12, "magnetic_order": "ferromagnetic", "kind_of_order_is_decided_in_this_method": false}, "notes_on_the_results": {"notes": ["The plasma frequency is 2.47 eV in the ab plane and 1.57 along c, with a root mean square of 2.21.", "The resistivity times λ is 21.7 × 10⁻¹⁶ Ω m² in the ab plane and 39.0 along c, with a harmonic mean of 25.5.", "The mean plasma frequency is 1.95 eV for the majority spin and 1.04 eV for the minority spin, which add in squares. In these sums the two spins have 0.12 and 0.41 states per eV and atom, with root-mean-square velocities of 3.60 and 1.02 × 10⁵ m/s. With one relaxation time, the current's spin polarisation is 56%, in favour of the majority spin.", "The remaining notes are on the crystal's structure and ground state.", "The magnetic order is undecided, since the lowest states are too close to rank with confidence."]}, "run_times": {"this_property": ["r²SCAN single point with band energies, 4 runs (16 atoms, 1,568 k-points, spin-polarised): from 55 s (bands at 63 k-points) to 74 s (bands at 128 k-points) on 16 vCPUs (Intel Xeon), summing to 4.5 min.", "BoltzTraP2, band interpolation and Boltzmann transport, 2 runs (16 atoms, 25 bands): 3 s (63 irreducible k-points) and 4 s (128 irreducible k-points) on 4 vCPUs (AMD EPYC).", "Together these used 72 vCPU-minutes."]}}